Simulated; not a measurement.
{"formula": "Cs2Ac2HfSe6", "space_group": "C2/m", "property": "orbital make-up of the electronic states", "method": {"name": "r²SCAN+rVV10, with Löwdin's projections of the states", "program": "our DFT code", "known_error": "In our tests on 61 crystals, our DFT code and VASP agreed within 0.05 eV on a centre and 1 point on a share nine times in ten, but another choice of orbitals often changes a share by 10 to 60% of itself, and typically moves a centre by 0.1 eV, or by 0.3 for an early metal's d and 0.7 for a metal's p."}, "notes": ["Our DFT code projects the states on free atoms' orbitals, made orthogonal by Löwdin's method, and our own script averages over energy, so counts and shares are approximate.", "A shell's centre is the mean energy of the middle 80% of its filled states, over all its element's atoms, and its marks are the means around their 10% and 90% points. Its count includes its share of the bonds, so a formally empty shell has one too.", "Energies are from the valence-band top, and states are counted down to −12 eV, or −17 for Cs 5p, Ac 6d, Hf 5d and Se 4p. A shell may have gaps between its marks, so its centre is a mean and needn't be a level. Weight in a distant band can pull a mark far out, and the centre too.", "The shares of the highest filled and the lowest empty state are means over any states that are degenerate with them. Those within 0.3 eV can differ, since a flatter band nearby can outweigh that state.", "The rest of the states lies in shells that aren't named, such as most elements' outer s, or in no orbital, as between the atoms. Most metals' empty p shells aren't projected on, so their neighbours' counts and shares take in part of that weight.", "The empty d shell of Cs isn't projected on, so the other atoms' shares take in part of that weight.", "The d shell of Ac is wide enough to take in part of the neighbours' states, so its weight in the filled states can be too high.", "The f shell of Ac is empty in the free atom, so its count is mixed in from other states, and its weight in the filled states depends much on the projection.", "These states are calculated without spin–orbit coupling, which would split Cs 5p, Hf 5d and Se 4p.", "The remaining notes are on the crystal's structure and ground state.", "The gap in r²SCAN+rVV10 is typically 20 to 30% too narrow, by our tests.", "With spin–orbit coupling a gap in r²SCAN+rVV10 is usually too narrow, so it needn't be nearer the real one than the gap without."], "structure": {"cell": {"a": 7.583, "b": 12.907, "c": 8.809, "beta": 107.34}, "sites": [["Cs", "4g", 0, 0.1748, 0], ["Ac", "4h", 0, 0.334, 0.5], ["Hf", "2c", 0, 0, 0.5], ["Se", "4i", 0.2261, 0, 0.3131], ["Se", "8j", 0.214, 0.1478, 0.6878]], "relaxed_in": "r²SCAN+rVV10", "starting_structure": "a calculated one from the Alexandria database"}, "values": {"filled_shells": {"Cs 5p": {"electrons_per_atom": 6.0, "centre_eV": -7.93, "lower_mark_eV": -8.2, "upper_mark_eV": -7.8}, "Ac 6d": {"electrons_per_atom": 1.8, "centre_eV": null, "lower_mark_eV": null, "upper_mark_eV": -0.6}, "Ac 5f": {"electrons_per_atom": 0.5, "centre_eV": -2.22, "lower_mark_eV": -10.9, "upper_mark_eV": -0.2}, "Hf 5d": {"electrons_per_atom": 2.5, "centre_eV": null, "lower_mark_eV": null, "upper_mark_eV": -1.4}, "Se 4p": {"electrons_per_atom": 4.7, "centre_eV": -1.28, "lower_mark_eV": -2.6, "upper_mark_eV": -0.2}}, "shares_within_0.3_eV_of_the_valence_band_top_percent": {"Se 4p": 89, "Ac 5f": 4, "Ac 6d": 3, "the rest": 4}, "shares_within_0.3_eV_of_the_conduction_band_bottom_percent": {"Ac 6d": 39, "Hf 5d": 35, "Se 4p": 11, "Ac 5f": 2, "the rest": 14}, "shares_of_the_highest_filled_state_percent": {"Se 4p": 90, "Ac 5f": 7, "Ac 6d": 1, "the rest": 2}, "shares_of_the_lowest_empty_state_percent": {"Ac 6d": 39, "Hf 5d": 33, "Se 4p": 10, "Ac 5f": 1, "the rest": 17}}, "ground_state": {"method": "r²SCAN+rVV10", "program": "our DFT code", "energy_above_hull_meV_per_atom": 65, "magnetic_order": "none"}, "notes_on_the_results": {"notes": ["Part of Ac 6d lies far down, among the s bands, which pull its lower mark down to −11.4 eV, and can pull its centre too, which comes out at −3.04 eV, so neither is given as a value.", "Part of Hf 5d lies far down, among the s bands, which pull its lower mark down to −9.0 eV, and can pull its centre too, which comes out at −2.39 eV, so neither is given as a value.", "The highest energy at which Cs 5p holds most of the states is −7.75 eV, and the next band begins 4.50 eV above that."]}, "run_times": {"this_property": ["Our DFT code, r²SCAN+rVV10 single point with density of states (11 atoms, 48 k-points, 567-point k-mesh for the density of states): 80 s on 16 vCPUs (Intel Xeon)."]}}